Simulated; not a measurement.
{"formula": "Ra3SrPo4", "space_group": "Cmmm", "property": "Bader charges", "method": {"name": "r²SCAN+rVV10, with Bader's analysis of the density", "program": "our DFT code", "known_error": "In our tests on over 100 crystals, our DFT code's and VASP's mean charges of an element differed by 0.01 e in the median, and by about 0.3 e at most, in perchlorates, where our DFT code's match a calculation with all the electrons."}, "notes": ["A Bader charge is not an oxidation state: in a salt it's usually smaller, and in an alloy it also counts how the atoms share the space.", "Our own script averages the atoms' charges, and gives any maximum of the density on a bond between two like atoms of a non-metal or metalloid to those atoms.", "The values leave out spin–orbit coupling.", "The remaining notes are on the crystal's structure and ground state.", "Nearly all the compounds of Po and Ra from which the hull is built are copies of like elements' compounds, so a missing competing phase is likelier than usual.", "Without spin–orbit coupling, the gap in r²SCAN+rVV10 of a compound of Pb, Bi or Po can be far wider than the real one, as it is in PbTe and Bi₂Te₃.", "With spin–orbit coupling a gap in r²SCAN+rVV10 is usually too narrow, so it needn't be nearer the real one than the gap without."], "structure": {"cell": {"a": 10.217, "b": 14.443, "c": 5.106}, "sites": [["Ra", "2a", 0, 0, 0], ["Ra", "4f", 0.25, 0.25, 0.5], ["Sr", "2b", 0.5, 0, 0], ["Po", "4h", 0.2629, 0, 0.5], ["Po", "4i", 0, 0.2568, 0]], "relaxed_in": "r²SCAN+rVV10", "starting_structure": "a guess, made by putting other elements into another crystal's structure, with its cell estimated from like compounds, by learned potentials and a fit to DFT's volumes"}, "values": {"mean_charges_e": {"Ra": 1.4, "Sr": 1.49, "Po": -1.42}, "mean_basin_volumes_Å3": {"Ra": 35.1, "Sr": 22.9, "Po": 62.1}}, "ground_state": {"method": "r²SCAN+rVV10", "program": "our DFT code", "energy_above_hull_meV_per_atom": 19, "magnetic_order": "none"}, "run_times": {"this_property": ["Our DFT code, r²SCAN+rVV10 single point with Bader charges (8 atoms, 120 k-points): 57 s on 4 vCPUs (Intel Xeon)."]}}